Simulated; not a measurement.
{"formula": "Cu2ZnSiTe4", "space_group": "I-42m", "property": "large polarons", "method": {"name": "r²SCAN+rVV10, by Fröhlich's model and Feynman's solution of it, from the band masses, the Born charges and the vibrations at Γ, with the response to a field in r²SCAN", "program": "dft", "known_error": "In our tests on six simple semiconductors and halides, the electrons' coupling lay within 20% of the value that follows from measurements in five (listed by Devreese, arXiv:cond-mat/0004497) and was half of it in CuCl (whose measured phonon we took from memory), and holes, edges of d or f bands and compounds of Pb, Bi or Po weren't tested."}, "notes": ["Spin–orbit coupling is left out. Where the edge is made of the p, d or f levels of Te, it can change a mass severalfold, and the other values change with the mass.", "Masses are in electron masses, at the polar phonons' energy from each band edge, and α is the Fröhlich coupling. The model leaves out short-range forces, which can trap a carrier whatever its α.", "Here k is in the reciprocal vectors of the cell that is given.", "The remaining notes are on the crystal's structure and ground state.", "r²SCAN+rVV10 puts Cu's and Ag's filled d levels too high, so such a compound's gap is typically 0.6 to 1.1 eV too narrow, and can close.", "With spin–orbit coupling a gap in r²SCAN+rVV10 is usually too narrow, so it needn't be nearer the real one than the gap without."], "caution": "Some of these results are doubtful; see the notes after them.", "structure": {"cell": {"a": 5.948, "c": 11.838}, "sites": [["Cu", "4d", 0, 0.5, 0.25], ["Zn", "2a", 0, 0, 0], ["Si", "2b", 0, 0, 0.5], ["Te", "8i", 0.2423, 0.2423, 0.3703]], "relaxed_in": "r²SCAN+rVV10", "starting_structure": "a calculated one from the Materials Project"}, "values": {"electron_frohlich_coupling": 0.119, "electron_polaron_binding_meV": 3.1, "electron_polaron_mass_m_e": 0.21, "hole_frohlich_coupling": 0.156, "hole_polaron_binding_meV": 4.0, "hole_polaron_mass_m_e": 0.35, "mean_longitudinal_polar_phonon_meV": 26}, "ground_state": {"method": "r²SCAN+rVV10", "program": "dft", "energy_above_hull_meV_per_atom": 9, "magnetic_order": "none"}, "notes_on_the_results": {"notes": ["ε∞ is 11.13 and ε₀ is 12.7, and 1/ε∞ − 1/ε₀, as a mean over directions, is 0.0110. The longitudinal polar modes that screen most lie between 19 and 44 meV.", "Electrons, at the zone-boundary point k = (0.5, 0.5, 0): the conductivity mass is 0.21, and α uses ⟨√m⟩² = 0.22. Summed over the polar modes, α is 0.12, and with a mean phonon of 26 meV the length √(ħ/2mω) is 26.2 Å. The polaron is bound by 3.1 meV, and its mass is 0.21. Another valley, 0.10 eV further from the gap, is left out.", "Holes, at Γ: the conductivity mass is 0.34, and α uses ⟨√m⟩² = 0.36, over 2 bands. Summed over the polar modes, α is 0.16, and with a mean phonon of 26 meV the length √(ħ/2mω) is 20.2 Å. The polaron is bound by 4.0 meV, and its mass is 0.35. With the band's anisotropy, the coupling is taken to add to the polaron's mass as α = 0.18 would in a round band. By direction and band, the masses run from about 0.082 to 2.4 or more, so one mass stands for them only roughly.", "With so narrow a calculated gap, ε∞ and a light band's mass can be far off, and the polarons' values with them."]}, "run_times": {"this_property": ["r²SCAN+rVV10 finite-difference Γ-point phonons with their ground state (8 atoms, 200 k-points): 4.2 min on 16 vCPUs (Intel Xeon).", "r²SCAN DFPT permittivity and Born charges with their ground state (8 atoms, 200 k-points, 1,344-point k-mesh for the field's response in a reduced basis): 8.1 min on 16 vCPUs (AMD EPYC).", "r²SCAN+rVV10 single point with band energies, 4 runs (8 atoms, 147 k-points): from 28 s (bands at 3 k-points) to 47 s (bands at 49 k-points) on 4 vCPUs (Intel Xeon), summing to 2.6 min.", "Together these used 3.5 vCPU-hours."]}}